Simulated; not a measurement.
{"step": "CHNH* → HCN* + H*", "face": "β-Mo₂N(001)", "about": "Part of a network of reactions for the thermal atomic layer deposition of Mo2N on itself. The slab was cut from the crystal at rev-vdW-DF2's lattice (a = 4.244, c = 7.987 Å), and is 10.3 Å thick, with its lowest 67% of atoms held and Mo and N outermost. In rev-vdW-DF2 it had the lowest surface energy of 12 endings with the film's own formula, of 8 low-index faces that aren't polar, each in its smallest cell. In rev-vdW-DF2's tests of this slab with Cl, CO and an adatom, a finer k-mesh than the energies' moved an energy of adsorption by up to 0.03 eV (1.3%), a wider cell (where the site was the same) by 0.01 eV (0.4%), and more held layers by 0.01 eV (0.6%), where the percentages are of those energies' mean size. In rev-vdW-DF2 3.5% of the bulk crystal's phonon modes are imaginary, down to 125i cm⁻¹, so it may distort, though this slab didn't. By that functional's static energies this ending would take up more N wherever the film is stable, so a lone fragment here binds to a face that would probably be partly covered. Vibrations are taken on a rigid slab, so by the reduced mass the stretch of a bond to one of its N, other than H's, can be a quarter or more too low. The film is taken to be this form of the crystal, though it may grow in another, or be amorphous.", "method": "Plane-wave PAW DFT in our DFT code. rev-vdW-DF2 made the structures and vibrations, from starts that learned potentials proposed, and r²SCAN+rVV10, optB88-vdW and RPBE are single points on those structures. optB88-vdW is close kin to rev-vdW-DF2, so their agreement shows little, and RPBE has no dispersion, so it binds large fragments too weakly. A star marks what is adsorbed. Each fragment is alone in its cell on a clean face, where a film that grows is crowded and rough. Energies are electronic, with no zero-point energy unless they say so. The slab is Mo72N36, with its lowest 72 atoms held, in a cell of 1.08 nm² by 25 Å, with a dipole correction. Its k-mesh is 2×2 shifted for structures and 3×3 shifted for energies, which are extrapolated from a Gaussian smearing of 0.2 eV. Each energy had a search for lower electronic states. rev-vdW-DF2's also tested for a magnet, and the other methods have spin only where it found one. Wavenumbers are with the slab held still, so by the reduced mass the stretch of a bond to one of its atoms is too low, by up to about half where that atom is much the lighter. Reactants and products are each at their lowest found, and apart, from runs that aren't among those timed here. Atoms count as bonded within 1.22 times the sum of their covalent radii plus 0.1 Å, and hollows of different stacking aren't told apart.", "search": "The learned potential PET-MAD began 18 scans and 40 guesses with the bonds half made, and refined the lowest, which it also tried at 24 other places. Another learned potential climbed from 32 copies of the lowest tops. DFT tried 3 of the lowest paths, and a lower one may exist. Moves between sites and conformers are taken to be faster than the step. One calculator jumped between all these structures, which is the likely cause of any warning on its trajectory's energy.", "known_errors": ["Against 15 barriers of small molecules on Ru, Rh, Ir and NiAl, derived from measurements (three are those of functionals that match molecular beams, one of them RPBE), the mean absolute error was 0.41 eV (46% of the mean size) in rev-vdW-DF2, 0.50 (55%) in r²SCAN+rVV10, 0.35 (39%) in optB88-vdW and 0.16 (18%) in RPBE. On average rev-vdW-DF2 put the 7 from the gas 0.56 eV (77%) too low, the 5 splittings on the surface 0.29 eV (31%) too low and the 3 recombinations 0.28 eV (22%) too high. In rev-vdW-DF2, 29 differences between them of over 0.2 eV (0.87 on average) were 58% off, and 86% had the right sign. So rev-vdW-DF2 missed our pass mark (0.2 eV and 25%, with differences under 50% off and 85% right in sign). RPBE met it. Trends between faces are barely tested. No measured case had a halogen, a precursor or a large ligand, or was on Mo or a silicide.", "A random 162 steps were searched again on PET-MAD alone, about three times as hard and from another seed. In rev-vdW-DF2 its top was over 0.1 eV lower (about 14% of a typical barrier) in 24, and that much higher in 11. Only 10 of the lower ones were converged saddles that lead to the products, and those were at most 0.5 eV lower.", "As a test of the program alone, VASP made r²SCAN+rVV10 single points on the same structures for 1099 steps of smaller fragments without spin. Its barriers differed from our DFT code's by a mean 0.004 eV (0.6% of their mean size), and by at most 0.03."], "outcome": "The top is a saddle that was converged on DFT's forces, with a negative curvature along its mode. DFT relaxations from its two sides gave the structures before and after it. Those could stop at 0.05 eV/Å, so either may be a shelf and no true minimum.", "top_above_the_reactants_eV": {"rev-vdW-DF2": 1.11, "r²SCAN+rVV10": 1.17, "optB88-vdW": 1.13, "RPBE": 1.14, "range": "0.06 eV, 5% of their mean size (0.06 eV without RPBE)"}, "reaction_energy_eV": {"rev-vdW-DF2": 0.02, "r²SCAN+rVV10": 0.04, "optB88-vdW": 0.07, "RPBE": 0.1, "range": "0.08 eV, of values near zero (0.05 eV without RPBE)", "signs": "too near zero to tell"}, "rates": {"about": "By transition-state theory, at kT/h over the highest in free energy of the top and the two sides, with no tunnelling, diffusion or count of equivalent paths. Where two fragments meet, a constant is per site, and is to be multiplied by both coverages. The adsorbate's atoms vibrate harmonically on a rigid slab, with imaginary modes and those under 50 cm⁻¹ raised to that, which understates the entropy of what is loosely bound.", "°C": [200, 300, 400], "forward": {"rev-vdW-DF2_zero_point_change_to_the_top_eV": -0.18, "rev-vdW-DF2_prefactor_over_the_top_at_300_°C_per_s": "1.3e+13", "log10_rate_constant_per_s": {"rev-vdW-DF2": [3.1, 4.9, 6.2], "r²SCAN+rVV10": [2.5, 4.4, 5.8], "optB88-vdW": [3.0, 4.8, 6.1], "RPBE": [2.8, 4.7, 6.0], "range": [0.6, 0.5, 0.4], "range_without_RPBE": [0.6, 0.5, 0.4]}}, "backward": {"rev-vdW-DF2_zero_point_change_to_the_top_eV": 0.02, "rev-vdW-DF2_prefactor_over_the_top_at_300_°C_per_s": "8.1e+12", "log10_rate_constant_per_s": {"rev-vdW-DF2": [1.0, 3.1, 4.6], "r²SCAN+rVV10": [0.7, 2.8, 4.3], "optB88-vdW": [1.3, 3.4, 4.8], "RPBE": [1.5, 3.5, 4.9], "range": [0.8, 0.7, 0.6], "range_without_RPBE": [0.6, 0.6, 0.5]}}}, "in_rev-vdW-DF2": {"apart": {"CHNH*": "C to 2 Mo; N to 2 Mo", "HCN*": "C to 2 Mo; N to 2 Mo", "H*": "H to 4 Mo"}, "along_the_path": {"before": {"eV_against_the_top_on_the_structures_mesh": -1.1, "parting_N3–H4_Å": 1.03, "bonded": "C to 2 Mo; N to 2 Mo"}, "top": {"eV_against_the_top_on_the_structures_mesh": 0.0, "parting_N3–H4_Å": 1.56, "bonded": "C to 2 Mo; N to 2 Mo; H to 1 Mo"}, "after": {"eV_against_the_top_on_the_structures_mesh": -1.06, "parting_N3–H4_Å": 3.8, "bonded": "C to 2 Mo; N to 2 Mo; H to 4 Mo"}}, "at_the_top": {"bonds_to_the_slab_Å": {"C1–Mo(s)": [2.13, 2.25], "N3–Mo(s)": [2.0, 2.32], "H4–Mo(s)": [1.8]}, "own_bonds_Å": {"C1–H2": 1.11, "C1–N3": 1.37}, "bader_charge_e": -1.15, "bader_charges_e": {"C1": -0.07, "H2": 0.04, "N3": -1.04, "H4": -0.07}, "work_function_eV": {"clean": 4.15, "with_it": 4.3}, "d_band_centre_of_the_bonded_atoms_when_clean_eV": -0.3, "largest_move_of_a_slab_atom_Å": 0.13, "wavenumbers_cm-1": "1079i 244 256 371 415 465 497 793 1059 1119 1516 2851", "structure_Å": "C1 0.00 0.00 1.20; H2 -0.52 0.34 2.13; N3 1.36 -0.12 1.21; H4 2.17 1.17 1.53; Mo(s) -0.78 -1.31 -0.28; Mo(s) -0.76 1.55 -0.24; Mo(s) 2.14 1.52 -0.24; Mo(s) 2.13 -1.30 -0.21"}}, "run_times": ["a search for a fragment's poses with the learned potential PET-MAD (112 atoms): 203 s on 16 vCPUs (Intel Xeon).", "a search for a step's saddles with the learned potential PET-MAD (112 atoms): 874 s on 16 vCPUs (Intel Xeon).", "rev-vdW-DF2 search for a saddle and its ends in our DFT code, with the learned potential PET-MAD choosing the steps (112 atoms): 1,852 s on 16 vCPUs (Intel Xeon).", "rev-vdW-DF2 relaxation of a slab in our DFT code (108 atoms): 56 s on 16 vCPUs (AMD EPYC).", "rev-vdW-DF2 single point on a slab in our DFT code, with a search for lower electronic states, 3 runs (108 to 112 atoms): 35 to 1,330 s each on 16 vCPUs (AMD EPYC, Intel Xeon).", "r²SCAN+rVV10 single point on a slab in our DFT code, with a search for lower electronic states, 2 runs (108 to 112 atoms): 218 to 332 s each on 16 vCPUs (AMD EPYC, Intel Xeon).", "optB88-vdW single point on a slab in our DFT code, with a search for lower electronic states, 2 runs (108 to 112 atoms): 90 to 247 s each on 16 vCPUs (AMD EPYC, Intel Xeon).", "RPBE single point on a slab in our DFT code, with a search for lower electronic states, 2 runs (108 to 112 atoms): 180 to 239 s each on 16 vCPUs (Intel Xeon).", "searches for saddles and their ends with a learned potential, and not DFT (112 atoms): 13 s on one shared H100.", "rev-vdW-DF2 force constants of an adsorbate by finite differences in our DFT code (112 atoms): 1,347 s on 16 vCPUs (Intel Xeon)."]}